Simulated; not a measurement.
{"formula": "Sc2ZrZn", "space_group": "P4/mmm", "property": "Bader charges", "method": {"name": "r²SCAN, with Bader's analysis of the density", "program": "our DFT code", "known_error": "In our tests on over 100 crystals, our DFT code's and VASP's mean charges of an element differed by 0.01 e in the median, and by about 0.3 e at most, in perchlorates, where our DFT code's match a calculation with all the electrons."}, "notes": ["A Bader charge is not an oxidation state: in a salt it's usually smaller, and in an alloy it also counts how the atoms share the space.", "Our own script averages the atoms' charges, and gives any maximum of the density on a bond between two like atoms of a non-metal or metalloid to those atoms.", "Electrons between the atoms, as in an electride, count as an atom's unless the density has a maximum there."], "caution": "The crystal's structure or ground state is in some doubt; see the notes after the results.", "values": {"mean_charges_e": {"Sc": 1.24, "Zr": -0.96, "Zn": -1.52}, "mean_basin_volumes_Å3": {"Sc": 13.7, "Zr": 31.6, "Zn": 25.9}}, "structure": {"cell": {"a": 3.238, "c": 8.086}, "sites": [["Sc", "2g", 0, 0, 0.2792], ["Zr", "1c", 0.5, 0.5, 0], ["Zn", "1d", 0.5, 0.5, 0.5]], "relaxed_in": "r²SCAN", "starting_structure": "a calculated one from the Alexandria database"}, "ground_state": {"method": "r²SCAN", "program": "our DFT code", "energy_above_hull_meV_per_atom": 33, "magnetic_order": "antiferromagnetic", "kind_of_order_is_decided_in_this_method": false}, "notes_on_the_results": {"notes": ["The remaining notes are on the crystal's structure and ground state.", "The magnetic order is undecided, since the lowest states are too close to rank with confidence. Only some starts reach its moments, and DFT often gives such a metal moments that the real one lacks, so this one's may not be real."]}, "run_times": {"this_property": ["Our DFT code, r²SCAN single point with Bader charges (8 atoms, 1,280 k-points, spin-polarised): 39 s on 16 vCPUs (AMD EPYC)."]}}